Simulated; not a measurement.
{"formula": "Pt2Cu3Au2", "space_group": "C2/m", "property": "plasma frequency and Fermi velocity", "method": {"name": "r²SCAN", "program": "The DFT code and BoltzTraP2 26.3.1", "known_error": "In our tests on 28 metals, its plasma frequencies missed the measured ones by 13% in the median and were mostly too high, most of all in the magnets Fe and FeSn, at 1.7 and 2.6 times the measured."}, "notes": ["BoltzTraP2 interpolated the bands from 557 irreducible k-points. The sums over the Fermi surface are at 300 K, without spin–orbit coupling. The plasma frequency is Drude's, unscreened. All electrons are taken to have one mean free path λ, which isn't calculated. Correlations that make electrons heavier are left out."], "structure": {"cell": {"a": 11.718, "b": 2.797, "c": 6.709, "beta": 113.17}, "sites": [["Pt", "4i", 0.132, 0, 0.4259], ["Cu", "2a", 0, 0, 0], ["Cu", "4i", 0.4295, 0, 0.2905], ["Au", "4i", 0.2915, 0, 0.8618]], "relaxed_in": "r²SCAN", "starting_structure": "a calculated one from the Alexandria database"}, "values": {"plasma_frequency_eV": 5.81, "rms_fermi_velocity_1e5_m_per_s": 7.16, "resistivity_times_mean_free_path_1e-16_ohm_m2": 11.0, "lowest_plasma_frequency_eV": 5.21, "highest_plasma_frequency_eV": 6.45, "resistivity_times_mean_free_path_along_best_axis_1e-16_ohm_m2": 8.38, "resistivity_times_mean_free_path_along_worst_axis_1e-16_ohm_m2": 14.1}, "ground_state": {"method": "r²SCAN", "program": "dft", "energy_above_hull_meV_per_atom": 68, "magnetic_order": "none"}, "notes_on_the_results": {"notes": ["The plasma frequency is 6.45 eV along b, 5.70 at 6° from a and 5.21 at 6° from the normal to the ab plane, with a root mean square of 5.81. On their own k-mesh, these sums have 0.36 states per eV and atom at the Fermi level.", "The resistivity times λ is 8.38 × 10⁻¹⁶ Ω m² along b, 12.2 at 2° from a and 14.1 at 2° from the normal to the ab plane, with a harmonic mean of 11.0."]}, "run_times": {"this_property": ["r²SCAN single point with band energies, 3 runs (7 atoms, 450 k-points): from 10 s (bands at 205 k-points) to 15 s (bands at 557 k-points) on 16 vCPUs (AMD EPYC), summing to 37 s.", "BoltzTraP2, band interpolation and Boltzmann transport, 2 runs (7 atoms, 7 bands): 16 s (557 irreducible k-points) and 17 s (205 irreducible k-points) on 4 vCPUs (Intel Xeon).", "Together these used 12 vCPU-minutes."]}}